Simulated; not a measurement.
{"formula": "Rh4Ir3Zn", "space_group": "C2/m", "property": "Bader charges", "method": {"name": "r²SCAN, with Bader's analysis of the density", "program": "our DFT code", "known_error": "In our tests on over 100 crystals, our DFT code's and VASP's mean charges of an element differed by 0.01 e in the median, and by about 0.3 e at most, in perchlorates, where our DFT code's match a calculation with all the electrons."}, "notes": ["Sites are numbered by element in the order of the structure's list, and are given only where an element's atoms differ by 0.05 e or more.", "A Bader charge is not an oxidation state: in a salt it's usually smaller, and in an alloy it also counts how the atoms share the space.", "Our own script averages the atoms' charges, and gives any maximum of the density on a bond between two like atoms of a non-metal or metalloid to those atoms.", "Electrons between the atoms, as in an electride, count as an atom's unless the density has a maximum there.", "The values leave out spin–orbit coupling."], "values": {"mean_charges_e": {"Rh": -0.01, "Ir": -0.16, "Zn": 0.54}, "charges_of_unlike_sites_e": {"Rh1": 0.04, "Rh2": -0.06, "Ir1": -0.09, "Ir2": -0.2}, "mean_basin_volumes_Å3": {"Rh": 13.7, "Ir": 15.3, "Zn": 10.1}}, "structure": {"cell": {"a": 8.501, "b": 3.816, "c": 7.671, "beta": 117.1}, "sites": [["Rh", "4i", 0.2438, 0, 0.869], ["Rh", "4i", 0.2537, 0, 0.3785], ["Ir", "2a", 0, 0, 0], ["Ir", "4i", 0.4976, 0, 0.7569], ["Zn", "2c", 0, 0, 0.5]], "relaxed_in": "r²SCAN", "starting_structure": "a calculated one from the Alexandria database"}, "ground_state": {"method": "r²SCAN", "program": "our DFT code", "energy_above_hull_meV_per_atom": 26, "magnetic_order": "none"}, "run_times": {"this_property": ["Our DFT code, r²SCAN single point with Bader charges (8 atoms, 882 k-points): 19 s on 16 vCPUs (AMD EPYC)."]}}